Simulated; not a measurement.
{"formula": "MgPd3Au2", "space_group": "P-62m", "property": "orbital make-up of the electronic states", "method": {"name": "r²SCAN, with Löwdin's projections of the states", "program": "our DFT code", "known_error": "In our tests on 61 crystals, our DFT code and VASP agreed within 0.05 eV on a centre and 1 point on a share nine times in ten, but another choice of orbitals often changes a share by 10 to 60% of itself, and typically moves a centre by 0.1 eV, or by 0.3 for an early metal's d and 0.7 for a metal's p."}, "notes": ["Our DFT code projects the states on free atoms' orbitals, made orthogonal by Löwdin's method, and our own script averages over energy, so counts and shares are approximate.", "A shell's centre is the mean energy of the middle 80% of its filled states, over all its element's atoms, and its marks are the means around their 10% and 90% points. Its count includes its share of the bonds, so a formally empty shell has one too.", "Energies are from the Fermi level, and states are counted down to −12 eV. A shell may have gaps between its marks, so its centre is a mean and needn't be a level. Weight in a distant band can pull a mark far out, and the centre too.", "Densities of states are of both spins, and are converged to about 5%, except beside narrow peaks and in dips. Those at the Fermi level are averaged over about 0.1 eV, so beside a steep edge they take in its tail.", "The rest of the states lies in shells that aren't named, such as most elements' outer s, or in no orbital, as between the atoms. Most metals' empty p shells aren't projected on, so their neighbours' counts and shares take in part of that weight.", "These states are calculated without spin–orbit coupling, which would split Au 5d."], "values": {"filled_shells": {"Pd 4d": {"electrons_per_atom": 9.5, "centre_eV": -2.36, "lower_mark_eV": -4.6, "upper_mark_eV": -0.8}, "Au 5d": {"electrons_per_atom": 9.8, "centre_eV": -4.53, "lower_mark_eV": -5.9, "upper_mark_eV": -2.0}}, "states_at_the_fermi_level_per_eV_per_atom": 0.36, "mean_states_per_eV_per_atom_in_ranges_from_the_fermi_level": {"−1.5 to 0 eV": 1.2, "−0.3 to 0 eV": 0.49, "0 to 0.3 eV": 0.35, "0 to 1.5 eV": 0.32}, "shares_at_the_fermi_level_percent": {"Pd 4d": 57, "Au 5d": 6, "the rest": 37}, "states_at_the_fermi_level_per_eV_per_atom_of_its_element": {"Pd 4d": 0.41, "Au 5d": 0.069}}, "structure": {"cell": {"a": 4.918, "c": 4.581}, "sites": [["Mg", "1a", 0, 0, 0], ["Pd", "3g", 0.3367, 0, 0.5], ["Au", "2c", "1/3", "2/3", 0]], "relaxed_in": "r²SCAN", "starting_structure": "a calculated one, made by putting other elements into a structure from the Materials Project or the Crystallography Open Database and relaxing it with the learned potential PET-OMat"}, "ground_state": {"method": "r²SCAN", "program": "our DFT code", "energy_above_hull_meV_per_atom": 53, "magnetic_order": "none"}, "notes_on_the_results": {"notes": ["Within 1.5 eV of the Fermi level the density of states, per eV and atom and averaged over about 0.1 eV, is highest (2.50) at −1.40 eV. It stays above half of that from −2.08 to −0.78 eV, which reaches beyond those 1.5 eV. Within 1.5 eV of the Fermi level it is lowest (0.25) at the upper end of that range.", "The remaining notes are on the crystal's structure and ground state.", "The crystal lies 53 meV per atom above another structure of this formula, one built by analogy with a form of Pd₃Au₂Cd, in space group Cmmm."]}, "run_times": {"this_property": ["Our DFT code, r²SCAN single point with density of states (6 atoms, 8×8×8 k-mesh, 3,584-point k-mesh for the density of states): 40 s on 4 vCPUs (AMD EPYC)."]}}